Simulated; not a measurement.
{"formula": "Rb2KTiBr6", "space_group": "Pmmn", "property": "relaxed structure and formation energy", "method": {"name": "r²SCAN+U+rVV10 (U = 1.4 eV on Ti)", "program": "dft", "known_error": "On oxides and halides with a U in our tests, it missed measured formation enthalpies by 0.03 eV per atom and volumes by 2% on average. Its competing phases and elements may have used any of our builds. Put on one zero, their energies agreed within 0.13 meV per atom in nine of ten, but about one magnetic run in fifty ended in another state."}, "notes": ["A learned potential took the relaxation's first steps, and DFT finished it. No distortion of lower symmetry was looked for, except any that an order of spins or orbitals brings, so the crystal may be unstable against one.", "The hull is built from a list of measured and predicted phases of these elements, in the same method. Most of those were relaxed by a learned potential and then loosely by DFT, which in a few left the potential's cell as it was.", "The energies of the metals with a U, and of O₂, F₂ and Cl₂, each have a shift that is fitted to measured formation enthalpies.", "A label such as Br1 counts that element's sites, in the structure's order.", "The formation energy is relative to bcc Rb, bcc K, Ti's fitted energy and solid Br₂.", "Our list of phases has no other structure of this formula, so none was compared.", "In our tests on five chlorides and bromides, the gap in r²SCAN with a U was up to 1.5 eV too narrow.", "r²SCAN+U+rVV10 can choose the wrong magnetic order, or give one to a crystal that really has none.", "A U can give moments to a compound with one d electron that really has none, as it does the metal SrVO₃, and VO₂, whose ions really pair."], "caution": "Some of these results are doubtful; see the notes after them.", "values": {"formation_energy_eV_per_atom": -1.76, "energy_above_hull_meV_per_atom": 38, "band_gap_eV": 1.6, "gap_is_direct": true, "least_direct_gap_eV": 1.6, "density_g_per_cm3": 3.38, "volume_Å3_per_atom": 36.18, "magnetic_order": "ferromagnetic", "kind_of_order_is_decided_in_this_method": false, "net_moment_μB_per_formula_unit": 1.0, "dimensions_of_bonding": 3, "is_polar": false, "nearest_neighbours_Å": {"Ti–Br": 2.57, "K–Br": 3.1, "Rb–Br": 3.5}, "neighbours": {"Rb": "9 Br at 3.50 to 3.93 Å", "K": "6 Br (2 at 3.10, 2 at 3.11 and 2 at 3.14 Å) [KBr₆ octahedron, angles 77 to 102°]", "Ti": "6 Br (2 at 2.57 and 4 at 2.60 Å) [TiBr₆ octahedron]", "Br1": "1 Ti at 2.60 Å, 1 K at 3.11 Å and 3 Rb (1 at 3.50 and 2 at 3.78 Å)", "Br2": "1 Ti at 2.57 Å, 1 K at 3.10 Å and 2 Rb at 3.69 Å", "Br3": "1 Ti at 2.60 Å, 1 K at 3.14 Å and 4 Rb (2 at 3.64 and 2 at 3.93 Å)"}, "lowest_mixture_of_other_formulas": [{"formula": "Rb3Ti2Br9", "space_group": "Cmc2_1", "share_of_atoms": 0.7, "formation_energy_eV_per_atom": -1.718, "structure_is_by_analogy": true}, {"formula": "KBr", "space_group": "Fm-3m", "share_of_atoms": 0.2, "formation_energy_eV_per_atom": -1.979, "structure_is_from": "the Materials Project"}, {"formula": "RbBr", "space_group": "Pm-3m", "share_of_atoms": 0.1, "formation_energy_eV_per_atom": -1.985, "structure_is_from": "the Materials Project"}], "energy_above_that_mixture_meV_per_atom": 38}, "structure": {"origin_choice": 2, "cell": {"a": 7.543, "b": 11.249, "c": 8.529}, "sites": [["Rb", "4e", 0.25, 0.0285, 0.1955], ["K", "2a", 0.25, 0.25, 0.7043], ["Ti", "2b", 0.25, 0.75, 0.7892], ["Br", "4e", 0.25, 0.5185, 0.7897], ["Br", "4f", 0.5057, 0.25, 0.4203], ["Br", "4f", 0.5141, 0.25, 0.9893]], "relaxed_in": "r²SCAN+U+rVV10 (U = 1.4 eV on Ti)", "before_relaxation": {"source": "a calculated one from the Alexandria database", "space_group": "Pmmn", "origin_choice": 2, "cell": {"a": 7.716, "b": 11.478, "c": 8.744}, "sites": [["Rb", "4e", 0.25, 0.0361, 0.1891], ["K", "2a", 0.25, 0.25, 0.701], ["Ti", "2b", 0.25, 0.75, 0.7917], ["Br", "4e", 0.25, 0.5229, 0.791], ["Br", "4f", 0.5079, 0.25, 0.4125], ["Br", "4f", 0.5172, 0.25, 0.9904]]}}, "notes_on_the_results": {"notes": ["The RbBr in the mixture lies 3 meV per atom below its usual form, which is in space group Fm-3m (COD 9009737).", "The magnetic order is undecided, since the lowest states are too close to rank with confidence. The spins lie 7.5 Å or more apart and hardly couple, so they would be paramagnetic at all but the lowest temperatures.", "The gap depends on the order: in r²SCAN+U+rVV10 and on the same k-points, another state, with opposed spins and no net moment, has a gap that is 0.13 eV wider.", "Occupations of the d shells' natural orbitals, out of 1 for each spin, with U = 1.4 eV on Ti: Ti, majority 0.99, 0.29, 0.25, 0.10 × 2 and minority 0.24, 0.23, 0.09, 0.08, 0.06.", "The electrons with a U may settle in several states, and this is the lowest that a search found in this cell.", "The band gap is direct, at Γ. Both edges of the gap belong to the majority spin."]}, "run_times": {"relaxation_and_ground_state": ["The learned potential PET-MAD, first guess at the structure, which DFT may not use (20 atoms): 18 s on 4 vCPUs (AMD EPYC).", "r²SCAN+U+rVV10 single point, 7 runs (spin-polarised): from 14 s (40 atoms, 6 k-points, light settings) to 29 s (40 atoms, 8 k-points, light settings) on 16 vCPUs (Intel Xeon), summing to 2.2 min.", "r²SCAN+U+rVV10 single point, 6 runs (20 atoms, light settings): from 10 s (12 k-points) to 34 s (12 k-points, spin-polarised) on 4 vCPUs (Intel Xeon), summing to 2.2 min.", "r²SCAN+U+rVV10 search for the lowest filling of the orbitals, 2 runs (20 atoms, 4 k-points, spin-polarised, light settings): 29 s to 5.0 min each on 4 vCPUs (Intel Xeon).", "r²SCAN+U+rVV10 relaxation, 3 runs (20 atoms, spin-polarised): from 25 s to 53 s (both of those: 72 k-points, 2 steps) on 16 vCPUs (Intel Xeon), summing to 1.8 min.", "r²SCAN+U+rVV10 single point with band energies, 2 runs (20 atoms, 72 k-points, spin-polarised): 24 s (bands at 4 k-points) and 68 s (bands at 44 k-points) on 16 vCPUs (Intel Xeon).", "Together these used 2.0 vCPU-hours."]}}